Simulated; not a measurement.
{"formula": "Pt2ZrGa", "space_group": "Cmcm", "property": "dilute substitutional solute", "of": {"solute": "Pd"}, "method": {"name": "r²SCAN supercell, relaxed in a fixed cell and corrected for its strain", "program": "dft", "known_error": "In pure non-magnetic metals, plain r²SCAN missed 22 measured heats of solution by 0.13 eV on average and up to 0.5, 32 changes of volume by 0.6 Å³ and up to 3.8, with transition metals' the worst, and 18 bindings with a vacancy by 0.07 eV and up to 0.2, and all three heats at saturation were 0.3 to 0.7 eV too high; no compound was checked."}, "notes": ["One atom of Pd took the place of one of Pt or Zr or Ga in a supercell of 48 atoms that repeats every 10.3 Å, and the atoms were relaxed in the fixed cell. Each of three unlike sites was calculated.", "The values leave out spin–orbit coupling."], "structure": {"cell": {"a": 3.653, "b": 10.254, "c": 7.146}, "sites": [["Pt", "8f", 0, 0.1296, 0.0492], ["Zr", "4c", 0, 0.4543, 0.25], ["Ga", "4c", 0, 0.7358, 0.25]], "relaxed_in": "r²SCAN", "starting_structure": "a calculated one from the Alexandria database"}, "values": {"replaces": "Pt", "heat_of_solution_from_its_element_eV": -0.56, "chemical_potential_of_the_replaced_atom_for_that_heat_from_its_element_eV": -0.98, "heat_of_solution_at_saturation_eV": 0.06, "change_of_volume_Å3_per_solute_atom": -0.2}, "ground_state": {"method": "r²SCAN", "program": "dft", "energy_above_hull_meV_per_atom": 34, "magnetic_order": "none"}, "notes_on_the_results": {"notes": ["Its heat of solution on Pt is −0.56 eV, counted from fcc Pd (space group Fm-3m, ferromagnetic in r²SCAN, unlike the real metal; the moments lower that metal by about 10 meV per Pd atom), so dissolving it gives off heat. That is for the growth of the host that favours the solute most, with a chemical potential, counted from the element at 0 K, of −0.98 eV for Pt, in equilibrium with solid ZrPtGa from the Materials Project. The heat would be 0.40 eV on Zr and 0.65 eV on Ga, in the growth that favours each. So those differences needn't be site preferences. The Pd prefers the site of Pt to that of Zr by 1.11 eV where the host is grown poorest in Pt, the site of Pt to that of Zr by 0.82 eV where it is poorest in Zr, and the site of Pt to that of Ga by 1.21 eV where it is poorest in Ga. At saturation the heat on Pt is 0.06 eV, with chemical potentials, counted from the elements at 0 K, of −0.62 eV for Pd and −0.98 eV for Pt, in equilibrium with solid ZrPtGa from the Materials Project, solid Pd₂Ga from the Materials Project and solid ZrPd₂Pt from OQMD. That heat depends on how stable solid ZrPd₂Pt really is, for which only a predicted structure was used. The higher the heat at saturation, the less dissolves.", "With the Pd on Pt, relaxing moves the nearest atoms: 3 Ga by 0.01 Å outwards; 2 Pt by 0.03 Å inwards on average; 4 Zr by 0.01 Å outwards. The Pd ends 0.06 Å off the site, and as nearest neighbours has 3 Ga at 2.54 Å, 2 Pt at 2.75 to 2.85 Å and 4 Zr at 2.98 Å. By the cell's stress and the host's bulk modulus, each atom of Pd would hardly change the crystal's volume, by −0.2 Å³. The Pd has next to no moment.", "On Zr the Pd would change the volume by −4.0 Å³, and has 3 Ga at 2.57 to 2.72 Å and 8 Pt at 2.96 to 3.04 Å. On Ga it would change the volume by +3.4 Å³, and has 6 Pt at 2.63 to 2.73 Å and 3 Zr at 2.72 to 2.75 Å.", "No site between the atoms was calculated. Each cell was relaxed again after the Pd had been pushed 0.3 Å off its place, so that no symmetry could hold it. That gained no more than 0.02 eV. A lower form may still have been missed. Zero-point motion and the entropy of vibrations are left out.", "The remaining notes are on the crystal's structure and ground state.", "The crystal lies 34 meV per atom above another structure of this formula, one from our own calculations in space group P6_3/mmc."]}, "run_times": {"this_property": ["Choice of a supercell: 3 s on 16 vCPUs (Intel Xeon).", "r²SCAN single point, 9 runs: from 10 s (8 atoms, 1,152 k-points) to 3.3 min (48 atoms, 192 k-points) on 16 vCPUs, summing to 12 min.", "r²SCAN relaxation in a fixed cell, 9 runs (48 atoms, 3×3×3 k-mesh): from 39 s (5 steps) to 2.3 min (6 steps) on 16 vCPUs (Intel Xeon), summing to 13 min.", "Together these used 6.6 vCPU-hours.", "Its runs, timed or not, include those on the perfect crystal, but not any shared ones behind its elements' energies and its competing phases."]}}